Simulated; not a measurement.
{"formula": "YInSeS", "space_group": "R3m", "property": "lattice thermal conductivity", "of": {"temperature_K": 600}, "method": {"name": "the phonons' Boltzmann equation with three-phonon, four-phonon and isotope scattering, and wave-like tunnelling between branches, on forces from r²SCAN+rVV10", "program": "The DFT code, phono3py 4.13 and FourPhonon 1.3, with our own scripts for the force constants", "known_error": "In our tests near 300 K, some in PBEsol, crystals that were too anharmonic for this method or had imaginary modes came out at 0.3 to 4 times the measured value."}, "notes": ["Se and S are ordered here on sites with like surroundings, over which a real sample may mix them at random. The conductivity is the ordered model's. Scattering by disorder is left out, so the disordered alloy's may be several times lower, above all where it mixes unlike masses.", "Wavevectors q are in the reciprocal axes of the conventional cell."], "caution": "Some of these results are doubtful; see the notes after them.", "structure": {"cell": {"a": 4.032, "c": 23.088}, "sites": [["Y", "3a", 0, 0, 0], ["In", "3a", 0, 0, 0.169], ["Se", "3a", 0, 0, 0.591], ["S", "3a", 0, 0, 0.3925]], "relaxed_in": "r²SCAN+rVV10", "starting_structure": "a calculated one from the Alexandria database"}, "values": {"conductivity_W_per_m_K": null}, "ground_state": {"method": "r²SCAN+rVV10", "program": "dft", "energy_above_hull_meV_per_atom": 86, "magnetic_order": "none"}, "notes_on_the_results": {"notes": ["The conductivity isn't settled, since in displacements as large as thermal motion's at 600 K the cubic forces are 31.0% of the harmonic ones, and we trust force constants of the lattice at rest only up to 30%. The fitted force constants give no imaginary phonon.", "Its phonons' widths are on average 17.3% of their frequencies, counting none as over 100%, where we trust this perturbation theory only up to 8%. Without four-phonon scattering, whose calculated rates are unsure once they are so high, the mean width would be 9.4%. Much of the heat would pass by tunnelling between modes, which this method overestimates in a crystal of weakly bound layers, chains or molecules. The solution itself came to 0.49 W/(m K), as a mean over directions. That and the figures below may be far off, and count as no values. In our tests, crystals that were too anharmonic mostly came out at 0.4 to 0.9 times their measured conductivities, but CuI at 4 times. The force constants were fitted to the forces in 150 randomly displaced supercells, with Born charges found by perturbation theory with r²SCAN.", "By direction, the solution came to 0.58 W/(m K) in the plane of a and b, and 0.32 along c. The lowest isn't settled, since much of it is tunnelling between modes, which this method overestimates across weakly bound layers or chains.", "The heat capacity is 1.51 MJ/(m³ K). In displacements as large as classical thermal motion's, the cubic forces are 31% of the harmonic ones. The strongest bonds set that figure, which says little of a loosely held atom. Over all the modes, most of which carry little heat, the phonons' widths are on average 17.3% of their frequencies, and would be 9.4% without four-phonon scattering. Four-phonon collisions make 34% of the scattering of those that carry the heat.", "Half of the heat is carried by phonons below 36 cm⁻¹, and nine tenths below 166, in a spectrum that reaches 291 and whose widest gap runs from 193 to 222. Half is carried by free paths of over 1.6 nm, in modes that hold 1.9% of the heat capacity. Half is carried by phonons that are faster than 1.9 km/s, and half by those that live longer than 1.4 ps. These medians follow whichever modes still carry the heat, so more scattering can raise them.", "By frequency, in steps of 25 cm⁻¹ from zero, the shares of the heat are 38, 16, 8, 10, 11, 4, 3, 0, 0 and 5%, with 4% above 250. By branch, counted from the lowest at each wavevector, the first 6 carry 18, 21, 17, 7, 13 and 7%, and the other 6 together 17%.", "These are the 8 modes with the largest shares of the heat on this mesh of 3,969 wavevectors, each with its number of equivalent wavevectors, its frequency, speed and lifetime, and their joint share: branch 3 at q = (1/21, 0, 0), ×6, 18 cm⁻¹, 3.7 km/s, 15 ps, 6.0%; branch 2 at q = (1/21, 0, 0), ×6, 10 cm⁻¹, 2.1 km/s, 41 ps, 5.6%; branch 1 at q = (1/21, 0, 0), ×6, 8 cm⁻¹, 1.7 km/s, 47 ps, 4.1%; branch 1 at q = (0, 1/21, 1/3), ×6, 12 cm⁻¹, 1.9 km/s, 30 ps, 3.0%; branch 1 at q = (1/21, 0, 1/3), ×6, 13 cm⁻¹, 1.9 km/s, 14 ps, 1.5%; branch 2 at q = (0, 0, 1/3), ×2, 8 cm⁻¹, 1.6 km/s, 43 ps, 1.3%; branch 1 at q = (0, 0, 1/3), ×2, 8 cm⁻¹, 1.6 km/s, 43 ps, 1.3%; branch 3 at q = (1/21, 1/21, 0), ×6, 29 cm⁻¹, 3.1 km/s, 4.9 ps, 1.1%. The modes nearest Γ also stand for the longer waves that the mesh misses, so their shares, and those of the lowest frequencies, depend on the mesh. The four-phonon rates are sampled at random, so the lifetime and share of a mode that is scattered mostly that way can be far off.", "It would be 40% higher without four-phonon scattering, the same with one isotope of each element, and the same by relaxation times. Tunnelling between modes gives 34% of it, or 0.17 W/(m K), which is left out of the shares of the heat above. Our own correction for the longest sound waves, which phono3py's mesh samples poorly, gives 7% of the conductivity. In grains of 100 nm, whose walls scatter every phonon, it is 0.45 W/(m K), or 92% as much. That includes 0.17 W/(m K) of tunnelling, which was calculated again with the walls' scattering added to the modes' widths. Of the heat in those grains, tunnelling aside, half is carried below 59 cm⁻¹ and nine tenths below 227, and the lowest three branches carry 49%. Tunnelling isn't calculated again for the mean values without four-phonon scattering and with one isotope of each element, but is held at 0.17 W/(m K).", "By the fitted force constants, the lowest optical mode at Γ is 48 cm⁻¹, moving the atoms mostly perpendicular to c, with 63% of its kinetic energy on In and 21% on Y; and the lowest mode of the waves that double the cell, at q = (0, 0, 3/2), is 22 cm⁻¹, moving the atoms mostly perpendicular to c, with 48% of its kinetic energy on In, 24% on Y and 21% on Se. Under 40 cm⁻¹ the fit can be off by tens of cm⁻¹, and can hide a weak instability. A mode can be low because its atoms are heavy, so these shares needn't show which atom is held most loosely.", "At 600 K its phonons are strongly damped. Heat then also shifts their frequencies, which is left out, and can change the value by a third or more.", "A separate calculation of its harmonic spectrum, by frozen waves, found no imaginary mode at its own wavevectors.", "The remaining notes are on the crystal's structure and ground state.", "At its size, the gap in r²SCAN+rVV10 is typically 20 to 40% too narrow, by our tests, and can be under half the real one."]}, "run_times": {"this_property": ["Drawing of randomly displaced supercells: 2 s on 4 vCPUs (AMD EPYC).", "r²SCAN+rVV10 single point, 54 runs: from 5 s (24 atoms, 12 k-points) to 23 s (32 atoms, 24 k-points) on 16 vCPUs, summing to 11 min.", "r²SCAN+rVV10 single point, 100 runs: from 11 s (16 atoms, 2×2×2 k-mesh) to 33 s (28 atoms, 2×2×2 k-mesh) on 4 vCPUs (Intel Xeon), summing to 37 min.", "r²SCAN DFPT permittivity and Born charges with their ground state (4 atoms, 196 k-points, further k-points of its own for the field's response): 55 s on 4 vCPUs (Intel Xeon).", "phono3py and FourPhonon, phonon Boltzmann transport with three-phonon scattering and randomly sampled four-phonon processes, after a fit of force constants to given forces (4 atoms, 3,969 three-phonon q-points): 4.8 min on 16 vCPUs (AMD EPYC).", "Together these used 6.8 vCPU-hours."]}}